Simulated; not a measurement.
{"formula": "K2LaPuSe4", "space_group": "P2/m", "property": "relaxed structure and formation energy", "method": {"name": "r²SCAN+rVV10", "program": "dft", "known_error": "On compounds of Pa to Cm in our tests, with or without rVV10, it missed over 50 measured formation enthalpies by 0.07 to 0.08 eV per atom and 147 volumes by 2.2% on average."}, "notes": ["A learned potential took the relaxation's first steps, and DFT finished it. No distortion of lower symmetry was looked for, except any that an order of spins or orbitals brings, so the crystal may be unstable against one.", "The values with spin–orbit coupling rest on a further run, with no atom moved and the spins started along c. All the others leave it out. With Pa to Cm we haven't tested the coupling's effect on the formation energy against measurement, and it can differ much between functionals and between programs.", "The hull is built from a list of measured and predicted phases of these elements, in the same method. Most of those were relaxed by a learned potential and then loosely by DFT, which in a few left the potential's cell as it was.", "In our tests the cohesive energies of Th to Cm missed by up to 1 eV per atom.", "The density takes Pu's mass number as 244.", "A label such as K1 counts that element's sites, in the structure's order.", "The formation energy is relative to bcc K, double hcp La, distorted δ-Pu (not its usual form, antiferromagnetic in r²SCAN+rVV10, unlike the real metal) and trigonal Se.", "Our list of phases has no other structure of this formula, so none was compared.", "A partly filled 5f shell has several states in r²SCAN, and a calculation can end in one that is up to 0.1 eV per atom above the lowest, with another gap and another ranking of the magnetic orders.", "The moments on plutonium are the spins alone, without the orbital moment, which opposes the spin and is usually as large or larger. The real moments on plutonium, and their order, may be quite different, or they may vanish. With five 5f electrons plutonium's real moment is about 1 μB at most, and with six it is zero, so a larger spin here doesn't mean a larger real moment.", "Plutonium has no stable isotope, so this crystal is radioactive.", "r²SCAN+rVV10 can choose the wrong magnetic order, or give one to a crystal that really has none."], "caution": "Some of these results are doubtful; see the notes after them.", "values": {"formation_energy_eV_per_atom": -1.965, "energy_above_hull_meV_per_atom": 2, "cohesive_energy_eV_per_atom": 4.54, "band_gap_eV": 0.81, "gap_is_direct": false, "least_direct_gap_eV": 0.87, "density_g_per_cm3": 5.21, "volume_Å3_per_atom": 30.94, "magnetic_order": "ferromagnetic", "kind_of_order_is_decided_in_this_method": false, "net_moment_μB_per_formula_unit": 5.0, "formation_energy_with_spin_orbit_eV_per_atom": -1.954, "band_gap_with_spin_orbit_eV": 0.76, "dimensions_of_bonding": 3, "is_polar": false, "nearest_neighbours_Å": {"Pu–Se": 2.95, "La–Se": 3.01, "K–Se": 3.29}, "neighbours": {"K1": "6 Se at 3.34 Å [KSe₆ octahedron, angles 81 to 99°]", "K2": "6 Se (4 at 3.29 and 2 at 3.30 Å) [KSe₆ octahedron, angles 81 to 99°]", "La": "6 Se (4 at 3.01 and 2 at 3.02 Å) [LaSe₆ octahedron, angles 85 to 95°]", "Pu": "6 Se (4 at 2.95 and 2 at 2.96 Å) [PuSe₆ octahedron, angles 85 to 95°]", "Se1": "1 Pu at 2.96 Å, 2 La at 3.01 Å and 3 K (2 at 3.29 and 1 at 3.34 Å)", "Se2": "2 Pu at 2.95 Å, 1 La at 3.02 Å and 3 K (1 at 3.30 and 2 at 3.34 Å)"}, "lowest_mixture_of_other_formulas": [{"formula": "KLaSe2", "space_group": "R-3m", "share_of_atoms": 0.5, "formation_energy_eV_per_atom": -2.097, "structure_is_by_analogy": true}, {"formula": "KPuSe2", "space_group": "R-3m", "share_of_atoms": 0.5, "formation_energy_eV_per_atom": -1.837, "structure_is_from": "Alexandria"}], "energy_above_that_mixture_meV_per_atom": 2}, "structure": {"cell": {"a": 7.566, "b": 4.349, "c": 7.932, "beta": 108.52}, "sites": [["K", "1a", 0, 0, 0], ["K", "1e", 0.5, 0.5, 0], ["La", "1f", 0, 0.5, 0.5], ["Pu", "1g", 0.5, 0, 0.5], ["Se", "2m", 0.2438, 0, 0.715], ["Se", "2n", 0.2689, 0.5, 0.289]], "relaxed_in": "r²SCAN+rVV10", "before_relaxation": {"source": "a calculated one from the Alexandria database", "space_group": "P2/m", "cell": {"a": 7.589, "b": 4.372, "c": 8.054, "beta": 108.35}, "sites": [["K", "1a", 0, 0, 0], ["K", "1e", 0.5, 0.5, 0], ["La", "1f", 0, 0.5, 0.5], ["Pu", "1g", 0.5, 0, 0.5], ["Se", "2m", 0.2432, 0, 0.7112], ["Se", "2n", 0.2728, 0.5, 0.2947]]}}, "notes_on_the_results": {"notes": ["A run with spin–orbit coupling can settle in several states, so it was started both afresh and from the saved density of a run without the coupling. The two ended 5 meV per Pu atom apart, which is too close to rank. The values with the coupling are those of the start from the density, and the fresh start had a gap of 0.62 eV. These starts can't rule out a still lower state. Each run that read the density was on the DFT code, and its time includes a repeat of the run that saved it.", "Through its 6 Se, La shares edges with 2 La and 4 Pu. Through its 6 Se, Pu shares edges with 4 La and 2 Pu. That count leaves out K.", "The magnetic order is undecided, since the lowest states are too close to rank with confidence.", "The band gap is indirect, from Γ to the zone-boundary point k = (0, 0.5, 0). Both edges of the gap belong to the majority spin. The least direct gap within one spin lies at the zone-boundary point k = (0, 0.5, 0). r²SCAN puts the filled 5f levels of plutonium too high and the empty ones too low, so the real gap may be much wider than r²SCAN's. Here k is in the reciprocal axes of the conventional cell."]}, "run_times": {"relaxation_and_ground_state": ["The learned potential PET-OMat, first guess at the structure, which DFT may not use (8 atoms): 8 s on 4 vCPUs (AMD EPYC).", "r²SCAN+rVV10 single point, 4 runs (8 atoms, spin-polarised): from 92 s (36 k-points) to 2.3 min (80 k-points, light settings) on 4 vCPUs (Intel Xeon), summing to 7.9 min.", "r²SCAN+rVV10 single point, 15 runs (spin-polarised): from 26 s (8 atoms, 168 k-points) to 3.8 min (32 atoms, 40 k-points) on 16 vCPUs, summing to 17 min.", "r²SCAN+rVV10 relaxation, 5 runs (spin-polarised): from 2.0 min (16 atoms, 40 k-points, 4 steps) to 5.7 min (32 atoms, 24 k-points, 4 steps) on 16 vCPUs, summing to 16 min.", "r²SCAN+rVV10 single point with band energies, 2 runs (8 atoms, 160 k-points, spin-polarised): 52 s (bands at 21 k-points) and 78 s (bands at 163 k-points) on 16 vCPUs (Intel Xeon).", "r²SCAN+rVV10 single point with band energies (8 atoms, 54 k-points, bands at 16 k-points, spin-polarised): 2.3 min on 4 vCPUs (Intel Xeon).", "r²SCAN+rVV10+SOC single point with band energies, 2 runs (8 atoms, 54 k-points): 87 s (bands at 16 k-points) and 3.3 min (with a search for the band edges over many further k-points) on 16 vCPUs (AMD EPYC).", "r²SCAN+rVV10+SOC single point with band energies (8 atoms, 54 k-points, bands at 16 k-points): 6.1 min on 4 vCPUs (Intel Xeon).", "Together these used 12 vCPU-hours."]}}